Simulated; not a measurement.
{"formula": "RuSbP", "space_group": "Pmn2_1", "property": "relaxed structure and formation energy", "method": {"name": "r²SCAN", "program": "dft", "known_error": "On compounds other than oxides and halides in our tests, it missed measured formation enthalpies by 0.06 eV per atom and volumes by 1.6% on average. Its competing phases and elements may have used any of our builds. Put on one zero, their energies agreed within 0.13 meV per atom in nine of ten, but about one magnetic run in fifty ended in another state."}, "notes": ["A learned potential took the relaxation's first steps, and DFT finished it. No distortion of lower symmetry was looked for, except any that an order of spins or orbitals brings, so the crystal may be unstable against one.", "The values with spin–orbit coupling rest on a further run, with no atom moved. All the others leave it out.", "The hull is built from a list of measured and predicted phases of these elements, in the same method. Most of those were relaxed by a learned potential and then loosely by DFT, which in a few left the potential's cell as it was.", "In our tests the cohesive energies of 22 transition metals missed by 0.4 eV per atom on average, and a compound carries its elements' errors in proportion.", "Our list of phases has no other structure of this formula, so none was compared."], "caution": "Some of these results are doubtful; see the notes after them.", "values": {"formation_energy_eV_per_atom": -0.427, "energy_above_hull_meV_per_atom": 61, "cohesive_energy_eV_per_atom": 4.5, "band_gap_eV": 0.28, "gap_is_direct": false, "least_direct_gap_eV": 0.93, "density_g_per_cm3": 7.84, "volume_Å3_per_atom": 17.92, "magnetic_order": "none", "formation_energy_with_spin_orbit_eV_per_atom": -0.425, "band_gap_with_spin_orbit_eV": 0.22, "least_direct_gap_with_spin_orbit_eV": 0.88, "dimensions_of_bonding": 3, "is_polar": true, "nearest_neighbours_Å": {"Ru–P": 2.36, "Sb–P": 2.58}, "neighbours": {"Ru": "3 P (2 at 2.36 and 1 at 2.38 Å), 3 Sb (1 at 2.63 and 2 at 2.69 Å) and 2 Ru at 3.07 Å", "Sb": "1 P at 2.58 Å, 3 Ru (1 at 2.63 and 2 at 2.69 Å) and 2 Sb at 3.07 Å", "P": "3 Ru (2 at 2.36 and 1 at 2.38 Å) and 1 Sb at 2.58 Å"}, "lowest_mixture_of_other_formulas": [{"formula": "RuP2", "space_group": "Pnnm", "share_of_atoms": 0.5, "formation_energy_eV_per_atom": -0.69, "structure_is_from": "the Materials Project"}, {"formula": "RuSb2", "space_group": "Pnnm", "share_of_atoms": 0.5, "formation_energy_eV_per_atom": -0.286, "structure_is_from": "the Materials Project"}], "energy_above_that_mixture_meV_per_atom": 61}, "structure": {"cell": {"a": 3.066, "b": 5.561, "c": 6.306}, "sites": [["Ru", "2a", 0, 0.2139, 0], ["Sb", "2a", 0, 0.413, 0.3786], ["P", "2a", 0, 0.063, 0.6466]], "relaxed_in": "r²SCAN", "before_relaxation": {"source": "a calculated one from the Open Quantum Materials Database", "space_group": "Pmn2_1", "cell": {"a": 3.074, "b": 5.597, "c": 6.334}, "sites": [["Ru", "2a", 0, 0.2134, 0], ["Sb", "2a", 0, 0.4128, 0.3783], ["P", "2a", 0, 0.0636, 0.6489]]}}, "notes_on_the_results": {"notes": ["With a gap as narrow as this crystal's, r²SCAN can put the wrong valley lowest, as it does in Ge.", "Through its 3 P, Ru shares corners with 6 Ru (Ru–P–Ru 81 to 127°). That count leaves out Sb.", "The formation energy is relative to hcp Ru, rhombohedral Sb and black P (measured enthalpies usually start from red P or else from white P, which lies higher).", "No moments survive from a start with parallel spins.", "The band gap is indirect, from a point near k = (0.09, 0.42, 0) to a point near k = (0.26, 0, 0). The least direct gap lies at a point near k = (0.28, 0.02, 0.31). Here k is in the reciprocal axes of the conventional cell.", "In r²SCAN, a gap as narrow as this crystal's is often half the real one, or less."]}, "run_times": {"relaxation_and_ground_state": ["The learned potential PET-MAD, first guess at the structure, which DFT may not use (6 atoms): 14 s on 4 vCPUs (AMD EPYC).", "r²SCAN single point, 6 runs (6 atoms): from 6 s (108 k-points) to 16 s (384 k-points) on 4 vCPUs (AMD EPYC), summing to 61 s.", "r²SCAN relaxation (6 atoms, 168 k-points, 8 steps): 20 s on 4 vCPUs (AMD EPYC).", "r²SCAN single point with band energies, 3 runs (6 atoms, 216 k-points): from 7 s (bands at 16 k-points) to 20 s (bands at 212 k-points) on 4 vCPUs (AMD EPYC), summing to 40 s.", "r²SCAN+SOC single point with band energies (6 atoms, 108 k-points, bands at 15 k-points): 15 s on 4 vCPUs (AMD EPYC).", "Together these used 10 vCPU-minutes."]}}